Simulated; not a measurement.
{"formula": "Nb4B3C2", "space_group": "Cmcm", "property": "plasma frequency and Fermi velocity", "method": {"name": "r²SCAN", "program": "The DFT code and BoltzTraP2 26.3.1", "known_error": "In our tests on 28 metals, its plasma frequencies missed the measured ones by 13% in the median and were mostly too high, most of all in the magnets Fe and FeSn, at 1.7 and 2.6 times the measured."}, "notes": ["BoltzTraP2 interpolated the bands from 530 irreducible k-points. The sums over the Fermi surface are at 300 K, without spin–orbit coupling. The plasma frequency is Drude's, unscreened. All electrons are taken to have one mean free path λ, which isn't calculated. Correlations that make electrons heavier are left out."], "values": {"plasma_frequency_eV": 3.52, "rms_fermi_velocity_1e5_m_per_s": 5.32, "resistivity_times_mean_free_path_1e-16_ohm_m2": 22.5, "lowest_plasma_frequency_eV": 1.96, "highest_plasma_frequency_eV": 4.23, "resistivity_times_mean_free_path_along_best_axis_1e-16_ohm_m2": 15.9, "resistivity_times_mean_free_path_along_worst_axis_1e-16_ohm_m2": 69.1}, "structure": {"cell": {"a": 3.241, "b": 37.617, "c": 3.142}, "sites": [["Nb", "4c", 0, 0.0358, 0.25], ["Nb", "4c", 0, 0.6618, 0.25], ["Nb", "4c", 0, 0.7807, 0.25], ["Nb", "4c", 0, 0.8946, 0.25], ["B", "4c", 0, 0.4398, 0.25], ["B", "4c", 0, 0.4882, 0.25], ["B", "4c", 0, 0.5857, 0.25], ["C", "4c", 0, 0.7201, 0.25], ["C", "4c", 0, 0.8381, 0.25]], "relaxed_in": "r²SCAN", "starting_structure": "a measured one from the Crystallography Open Database"}, "ground_state": {"method": "r²SCAN", "program": "dft", "energy_above_hull_meV_per_atom": 0, "magnetic_order": "none"}, "notes_on_the_results": {"notes": ["The plasma frequency is 4.23 eV along c, 3.92 along a and 1.96 along b, with a root mean square of 3.52.", "The resistivity times λ is 15.9 × 10⁻¹⁶ Ω m² along c, 17.9 along a and 69.1 along b, with a harmonic mean of 22.5."]}, "run_times": {"this_property": ["r²SCAN single point with band energies, 5 runs (18 atoms, 264 k-points): from 7 s (bands at 87 k-points) to 46 s (bands at 320 k-points) on 16 vCPUs, summing to 1.8 min.", "BoltzTraP2, band interpolation and Boltzmann transport, 3 runs (18 atoms, 8 bands): from 4 s (87 irreducible k-points) to 5 s (530 irreducible k-points) on 4 vCPUs (Intel Xeon), summing to 13 s.", "Together these used 29 vCPU-minutes."]}}